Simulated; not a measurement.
{"formula": "Li2PaPt2", "space_group": "R-3m", "property": "relaxed structure and formation energy", "method": {"name": "r²SCAN", "program": "dft", "known_error": "On compounds of Pa to Cm in our tests, with or without rVV10, it missed over 50 measured formation enthalpies by 0.07 to 0.08 eV per atom and 147 volumes by 2.2% on average. Its competing phases and elements may have used any of our builds. Put on one zero, their energies agreed within 0.13 meV per atom in nine of ten, but about one magnetic run in fifty ended in another state."}, "notes": ["A learned potential took the relaxation's first steps, and DFT finished it. No distortion of lower symmetry was looked for, except any that an order of spins or orbitals brings, so the crystal may be unstable against one.", "The values with spin–orbit coupling rest on a further run, with no atom moved. All the others leave it out. With Pa to Cm we haven't tested the coupling's effect on the formation energy against measurement, and it can differ much between functionals and between programs.", "The hull is built from a list of measured and predicted phases of these elements, in the same method. Most of those were relaxed by a learned potential and then loosely by DFT, which in a few left the potential's cell as it was.", "In our tests the cohesive energies of 22 transition metals missed by 0.4 eV per atom on average, and a compound carries its elements' errors in proportion.", "In our tests the cohesive energies of Th to Cm missed by up to 1 eV per atom.", "The states at the Fermi level are averaged over about 0.1 eV.", "The formation energy is relative to bcc Li, tetragonal Pa and fcc Pt.", "Our list of phases has no other structure of this formula, so none was compared.", "Few compounds of Pa have been made, so a missing competing phase is likelier than usual.", "Protactinium has no stable isotope, so this crystal is radioactive.", "DFT can miss strong correlation in the 5f bands of protactinium, so the real states at the Fermi level may be quite different."], "values": {"formation_energy_eV_per_atom": -0.786, "energy_above_hull_meV_per_atom": 0, "cohesive_energy_eV_per_atom": 4.96, "band_gap_eV": 0.0, "states_at_fermi_level_per_eV_per_atom": 0.66, "unenhanced_sommerfeld_coefficient_mJ_per_K2_per_mol_of_atoms": 1.56, "density_g_per_cm3": 12.24, "volume_Å3_per_atom": 17.23, "magnetic_order": "none", "formation_energy_with_spin_orbit_eV_per_atom": -0.786, "band_gap_with_spin_orbit_eV": 0.0, "states_at_fermi_level_with_spin_orbit_per_eV_per_atom": 0.65, "dimensions_of_bonding": 3, "is_polar": false, "nearest_neighbours_Å": {"Li–Li": 2.43, "Li–Pt": 2.57, "Pa–Pt": 2.85}, "neighbours": {"Li": "3 Li at 2.43 Å and 6 Pt (3 at 2.57 and 3 at 2.92 Å)", "Pa": "6 Pt at 2.85 Å [octahedron]", "Pt": "6 Li (3 at 2.57 and 3 at 2.92 Å), 1 Pt at 2.83 Å and 3 Pa at 2.85 Å"}, "shortest_distances_of_other_pairs_Å": {"Li–Pa": 3.39}, "lowest_mixture_of_other_formulas": [{"formula": "LiPaPt2", "space_group": "R-3m", "share_of_atoms": 0.444, "formation_energy_eV_per_atom": -0.931, "structure_is_from": "Alexandria"}, {"formula": "Li11Pt2", "space_group": "I-43m", "share_of_atoms": 0.289, "formation_energy_eV_per_atom": -0.292, "structure_is_by_analogy": true}, {"formula": "LiPa2Pt3", "space_group": "C2/m", "share_of_atoms": 0.267, "formation_energy_eV_per_atom": -0.971, "structure_is_by_analogy": true}], "energy_above_that_mixture_meV_per_atom": -28}, "structure": {"cell": {"a": 4.039, "c": 18.289}, "sites": [["Li", "6c", 0, 0, 0.1855], ["Pa", "3a", 0, 0, 0], ["Pt", "6c", 0, 0, 0.4227]], "relaxed_in": "r²SCAN", "before_relaxation": {"source": "a guess, made by putting other elements into another crystal's structure, and relaxing or resizing it with learned potentials", "space_group": "R-3m", "cell": {"a": 4.046, "c": 18.241}, "sites": [["Li", "6c", 0, 0, 0.1858], ["Pa", "3a", 0, 0, 0], ["Pt", "6c", 0, 0, 0.4236]]}}, "notes_on_the_results": {"notes": ["The relaxed crystal is itself among the listed phases, one built by analogy with a form of Li₂ThPt₂.", "No lower state came from starting with parallel or opposed spins."]}, "run_times": {"relaxation_and_ground_state": ["The learned potential PET-MAD, first guess at the structure, which DFT may not use (5 atoms): 11 s on 4 vCPUs (AMD EPYC).", "r²SCAN single point, 7 runs: from 4 s (5 atoms, 108 k-points, spin-polarised) to 8 s (10 atoms, 196 k-points, spin-polarised, light settings) on 4 vCPUs (AMD EPYC), summing to 33 s.", "r²SCAN single point, 2 runs (10 atoms, 196 k-points, spin-polarised, light settings): 8 to 30 s each on 16 vCPUs (Intel Xeon).", "r²SCAN relaxation (5 atoms, 500 k-points, 5 steps): 8 s on 4 vCPUs (AMD EPYC).", "r²SCAN single point with band energies (5 atoms, 500 k-points, bands at 264 k-points): 6 s on 4 vCPUs (AMD EPYC).", "r²SCAN single point with density of states (5 atoms, 196 k-points, 1,568-point k-mesh for the density of states): 4 s on 4 vCPUs (AMD EPYC).", "r²SCAN+SOC single point with density of states (5 atoms, 196 k-points, 1,568-point k-mesh for the density of states): 12 s on 16 vCPUs (Intel Xeon).", "Together these used 17 vCPU-minutes."]}}